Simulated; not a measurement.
{"formula": "BaZnAsO", "space_group": "P-3m1", "property": "relaxed structure and formation energy", "method": {"name": "r²SCAN", "program": "dft", "known_error": "On compounds other than oxides and halides in our tests, it missed measured formation enthalpies by 0.06 eV per atom and volumes by 1.6% on average. Its competing phases and elements may have used one too. Put on one zero, their energies agreed within 0.13 meV per atom in nine of ten, but about one magnetic run in fifty ended in another state."}, "notes": ["A learned potential took the relaxation's first steps, and DFT finished it. No distortion of lower symmetry was looked for, except any that an order of spins or orbitals brings, so the crystal may be unstable against one.", "The hull is built from a list of measured and predicted phases of these elements, in the same method. Most of those were relaxed by a learned potential and then loosely by DFT, which in a few left the potential's cell as it was.", "The formation energy is relative to bcc Ba, hcp Zn, black As (not its usual form) and O₂ molecules.", "Our list of phases has no other structure of this formula, so none was compared."], "caution": "Some of these results are doubtful; see the notes after them.", "structure": {"cell": {"a": 4.423, "c": 10.302}, "sites": [["Ba", "2d", "1/3", "2/3", 0.1387], ["Zn", "2d", "1/3", "2/3", 0.6672], ["As", "2c", 0, 0, 0.3815], ["O", "2d", "1/3", "2/3", 0.8728]], "relaxed_in": "r²SCAN", "before_relaxation": {"source": "a calculated one from the Alexandria database", "space_group": "P-3m1", "cell": {"a": 4.487, "c": 10.435}, "sites": [["Ba", "2d", "1/3", "2/3", 0.1387], ["Zn", "2d", "1/3", "2/3", 0.6663], ["As", "2c", 0, 0, 0.3816], ["O", "2d", "1/3", "2/3", 0.8747]]}}, "values": {"formation_energy_eV_per_atom": -1.52, "energy_above_hull_meV_per_atom": 94, "cohesive_energy_eV_per_atom": 3.82, "band_gap_eV": 0.0, "states_at_fermi_level_per_eV_per_atom": 0.018, "unenhanced_sommerfeld_coefficient_mJ_per_K2_per_mol_of_atoms": 0.04, "density_g_per_cm3": 5.59, "volume_Å3_per_atom": 21.82, "magnetic_order": "none", "dimensions_of_bonding": 3, "is_polar": false, "nearest_neighbours_Å": {"Zn–O": 2.12, "As–As": 2.44, "Ba–O": 2.56}, "neighbours": {"Ba": "4 O (3 at 2.56 and 1 at 2.74 Å), 3 Zn at 3.24 Å and 3 As at 3.57 Å", "Zn": "1 O at 2.12 Å and 3 As at 2.60 Å [ZnOAs₃, with angles of 101 and 116°]", "As": "1 As at 2.44 Å, 3 Zn at 2.60 Å and 3 Ba at 3.57 Å", "O": "1 Zn at 2.12 Å and 4 Ba (3 at 2.56 and 1 at 2.74 Å)"}, "shortest_distances_of_other_pairs_Å": {"Ba–Ba": 3.83}, "lowest_mixture_of_other_formulas": [{"formula": "BaZn2As2", "space_group": "Pnma", "share_of_atoms": 0.521, "formation_energy_eV_per_atom": -0.84, "structure_is_from": "the Materials Project"}, {"formula": "Ba2ZnO3", "space_group": "C2/c", "share_of_atoms": 0.25, "formation_energy_eV_per_atom": -2.456, "structure_is_from": "the Materials Project"}, {"formula": "Ba3As2O6", "space_group": "P-1", "share_of_atoms": 0.229, "formation_energy_eV_per_atom": -2.454, "structure_is_by_analogy": true}], "energy_above_that_mixture_meV_per_atom": 94}, "notes_on_the_results": {"notes": ["The states at the Fermi level are averaged over about 0.1 eV. The mesh of k-points doesn't resolve so few, so they and the Sommerfeld coefficient are only rough.", "Through its 3 As and 4 O, Ba shares faces with 3 Zn, edges with 9 Ba, and corners with 4 Zn. Through its 3 As and 1 O, Zn shares faces with 3 Ba, and corners with 4 Ba and 6 Zn (Zn–As–Zn 116°).", "No moments survive from a start with parallel spins.", "Any gap is under 0.05 eV, as the valence and conduction bands touch or nearly do.", "Its bands, in r²SCAN, touch or overlap only slightly, and that functional can close a real gap."]}, "run_times": {"relaxation_and_ground_state": ["The learned potential PET-MAD, first guess at the structure, which DFT may not use (8 atoms): 18 s on 4 vCPUs (AMD EPYC).", "r²SCAN single point, 4 runs (8 atoms): from 10 s (243 k-points, light settings) to 19 s (605 k-points) on 4 vCPUs (AMD EPYC), summing to 55 s.", "r²SCAN relaxation (8 atoms, 243 k-points, 6 steps): 8 s on 16 vCPUs (AMD EPYC).", "r²SCAN single point with band energies, 2 runs (8 atoms, 243 k-points): 10 s (bands at 139 k-points) and 14 s (bands at 450 k-points) on 16 vCPUs (AMD EPYC).", "r²SCAN single point with band energies (8 atoms, 243 k-points, bands at 10 k-points): 11 s on 4 vCPUs (AMD EPYC).", "Together these used 14 vCPU-minutes."]}}